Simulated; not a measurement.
{"formula": "Ba2YInTe5", "space_group": "Cmc2_1", "property": "relaxed structure and ground state", "method": {"name": "PBE", "program": "dft", "in_general": "The crystal is relaxed with density functional theory in a plane-wave PAW code, using PBE, a GGA functional, with spin. DFT starts from a learned potential's guess (PET-MAD or PET-OMat) where that lies near the starting structure, and from the starting structure too where the guess goes far. A few collinear magnetic orders are tried wherever a moment survives, and the relaxation keeps the starting symmetry unless such an order lowers it. All this is at 0 K, for perfectly ordered crystals, without zero-point energy, spin–orbit coupling, a Hubbard U or long-range dispersion forces.", "caveats": ["Spin–orbit coupling, which is left out, may narrow this gap. In our tests on 257 tellurides, pooled over methods from PBE and r²SCAN to hybrids and G₀W₀, it took 0.2 eV off the gap in the median, and up to 0.6."]}, "structure": {"cell": {"a": 4.576, "b": 20.556, "c": 14.282}, "sites": [["Ba", "4a", 0, 0.12, 0], ["Ba", "4a", 0, 0.1299, 0.366], ["Y", "4a", 0, 0.2091, 0.663], ["In", "4a", 0, 0.4422, 0.2466], ["Te", "4a", 0, 0.0513, 0.6276], ["Te", "4a", 0, 0.2916, 0.0196], ["Te", "4a", 0, 0.3092, 0.3158], ["Te", "4a", 0, 0.3549, 0.6805], ["Te", "4a", 0, 0.4966, 0.919]], "relaxed_in": "PBE", "starting_structure": "a measured one from the Crystallography Open Database", "before_relaxation": {"space_group": "Cmc2_1", "cell": {"a": 4.514, "b": 20.087, "c": 14.093}, "sites": [["Ba", "4a", 0, 0.119, 0], ["Ba", "4a", 0, 0.1306, 0.3666], ["Y", "4a", 0, 0.2092, 0.6642], ["In", "4a", 0, 0.4444, 0.2483], ["Te", "4a", 0, 0.0492, 0.6314], ["Te", "4a", 0, 0.292, 0.0205], ["Te", "4a", 0, 0.31, 0.3173], ["Te", "4a", 0, 0.3569, 0.6813], ["Te", "4a", 0, 0.4957, 0.9205]]}}, "values": {"volume_Å3_per_atom": 37.32, "density_g_per_cm3": 5.52, "formation_energy_eV_per_atom": -1.326, "band_gap_eV": 0.73, "least_direct_gap_eV": 0.73, "magnetic_order": "none"}, "measured": ["Measured at 153 K: a = 4.514 Å, b = 20.087 Å and c = 14.093 Å (Yin et al., Inorganic Chemistry, 2012; COD 4330894). The relaxed volume is 5.1% larger. In the measured cell, the relaxed fractional coordinates put every atom within 0.06 Å of its measured place."], "notes_on_the_results": {"notes": ["Relaxed Ba₂YInTe₅: space group Cmc2_1, 18 atoms in the primitive cell, 37.32 Å³ per atom, 5.52 g/cm³", "Neighbours: Ba1 and Ba2 have 8 Te at 3.49 to 4.07 Å. Y has 6 Te at 3.01 to 3.28 Å [YTe₆ octahedron, angles 84 to 96°]. In has 4 Te (1 at 2.77, 2 at 2.85 and 1 at 2.91 Å) [InTe₄, with angles of 97, 104, 107 and 121°]. Te1 has 2 In at 2.85 Å (107° apart), 1 Y at 3.28 Å and 2 Ba at 3.96 and 4.07 Å. Te2 has 2 Y at 3.07 Å (96° apart) and 3 Ba (1 at 3.54 and 2 at 3.56 Å). Te3 has 1 In at 2.91 Å, 2 Y at 3.18 Å and 3 Ba (1 at 3.75 and 2 at 3.78 Å). Te4 has 1 Y at 3.01 Å and 4 Ba (2 at 3.49 and 2 at 3.52 Å). Te5 has 1 In at 2.77 Å and 4 Ba (2 at 3.55 and 2 at 3.61 Å).", "Formation energy: −1.326 eV per atom, from bcc Ba (space group Im-3m), hcp Y (space group P6_3/mmc), tetragonal In (space group I4/mmm) and trigonal Te (space group P3_121).", "Magnetism: no moments survive from a start with parallel spins.", "Band gap (PBE): 0.73 eV, direct, at Γ. Spin–orbit coupling, which is left out, may narrow this gap. In our tests on 257 tellurides, pooled over methods from PBE and r²SCAN to hybrids and G₀W₀, it took 0.2 eV off the gap in the median, and up to 0.6."]}, "run_times": {"this_calculation": ["PBE single point, 2 runs (18 atoms): 45 s (80 k-points) and 58 s (20 k-points, spin-polarised) on 4 vCPUs (AMD EPYC).", "PBE relaxation, 2 runs (18 atoms): 17 s (81 k-points, 2 steps) and 50 s (40 k-points, 9 steps) on 16 vCPUs.", "PBE single point with band energies (18 atoms, 40 k-points, bands at 66 k-points): 48 s on 16 vCPUs (Intel Xeon).", "PBE single point with band energies (18 atoms, 40 k-points, bands at 16 k-points): 41 s on 4 vCPUs (AMD EPYC).", "Together these used 40 vCPU-minutes."]}}